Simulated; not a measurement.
{"formula": "KAmSiS4", "space_group": "P2_1", "property": "Bader charges", "method": {"name": "r²SCAN+rVV10, with Bader's analysis of the density", "program": "our DFT code", "known_error": "In our tests on over 100 crystals, our DFT code's and VASP's mean charges of an element differed by 0.01 e in the median, and by about 0.3 e at most, in perchlorates, where our DFT code's match a calculation with all the electrons."}, "notes": ["A Bader charge is not an oxidation state: in a salt it's usually smaller, and in an alloy it also counts how the atoms share the space.", "Our own script averages the atoms' charges, and gives any maximum of the density on a bond between two like atoms of a non-metal or metalloid to those atoms.", "The values leave out spin–orbit coupling.", "The remaining notes are on the crystal's structure and ground state.", "Nearly all the compounds of Am from which the hull is built are copies of like elements' compounds, so a missing competing phase is likelier than usual.", "A partly filled 5f shell has several states in r²SCAN, and a calculation can end in one that is up to 0.1 eV per atom above the lowest, with another gap and another ranking of the magnetic orders. In our tests against measurement, r²SCAN bound trivalent americium too weakly, by about 0.8 eV for each Am atom, and tetravalent by 0.4. So it can make americium divalent where it really isn't.", "The ground state's moments on americium are the spins alone, without the orbital moments that spin–orbit coupling brings. In trivalent americium, the usual kind, the orbital moment cancels the spin, so americium may really have no moment.", "r²SCAN puts the filled 5f levels of americium too high and the empty ones too low, so the real gap may be much wider than r²SCAN's.", "The ground state's two gaps alone don't show whether spin–orbit coupling has inverted the bands.", "r²SCAN+rVV10 can choose the wrong magnetic order, or give one to a crystal that really has none."], "caution": "The crystal's structure or ground state is in some doubt; see the notes after the results.", "values": {"mean_charges_e": {"K": 0.85, "Am": 1.81, "Si": 2.71, "S": -1.34}, "mean_basin_volumes_Å3": {"K": 21.5, "Am": 20.0, "Si": 5.4, "S": 31.8}}, "structure": {"cell": {"a": 6.495, "b": 6.641, "c": 8.47, "beta": 107.64}, "sites": [["K", "2a", 0.2299, 0, 0.4341], ["Am", "2a", 0.2654, 0.0297, 0.9445], ["Si", "2a", 0.285, 0.4833, 0.1829], ["S", "2a", 0.0918, 0.4792, 0.3418], ["S", "2a", 0.0856, 0.4362, 0.9351], ["S", "2a", 0.4722, 0.7504, 0.2099], ["S", "2a", 0.4781, 0.7518, 0.7708]], "relaxed_in": "r²SCAN+rVV10", "starting_structure": "a guess, made by putting other elements into another crystal's structure, with its cell estimated from like compounds, by learned potentials and a fit to DFT's volumes"}, "ground_state": {"method": "r²SCAN+rVV10", "program": "our DFT code", "energy_above_hull_meV_per_atom": 0, "magnetic_order": "ferromagnetic", "kind_of_order_is_decided_in_this_method": false}, "notes_on_the_results": {"notes": ["The remaining notes are on the crystal's structure and ground state.", "The magnetic order is undecided, since the lowest states are too close to rank with confidence."]}, "run_times": {"this_property": ["Our DFT code, r²SCAN+rVV10 single point with Bader charges (14 atoms, 120 k-points, spin-polarised): 86 s on 16 vCPUs (Intel Xeon)."]}}